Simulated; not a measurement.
{"formula": "AgS2", "space_group": "Cc", "property": "Bader charges", "method": {"name": "r²SCAN, with Bader's analysis of the density", "program": "our DFT code", "known_error": "In our tests on over 100 crystals, our DFT code's and VASP's mean charges of an element differed by 0.01 e in the median, and by about 0.3 e at most, in perchlorates, where our DFT code's match a calculation with all the electrons."}, "notes": ["Sites are numbered by element in the order of the structure's list, and are given only where an element's atoms differ by 0.05 e or more.", "A Bader charge is not an oxidation state: in a salt it's usually smaller, and in an alloy it also counts how the atoms share the space.", "Our own script averages the atoms' charges, and gives any maximum of the density on a bond between two like atoms of a non-metal or metalloid to those atoms.", "The remaining notes are on the crystal's structure and ground state.", "r²SCAN puts Cu's and Ag's filled d levels too high, so such a compound's gap is typically 0.6 to 1.1 eV too narrow, and can close."], "caution": "The crystal's structure or ground state is in some doubt; see the notes after the results.", "values": {"mean_charges_e": {"Ag": 0.45, "S": -0.23}, "charges_of_unlike_sites_e": {"S1": 0.21, "S2": -0.39, "S3": -0.34, "S4": -0.38}, "mean_basin_volumes_Å3": {"Ag": 21.2, "S": 21.9}}, "structure": {"cell": {"a": 6.387, "b": 11.119, "c": 7.864, "beta": 111.32}, "sites": [["Ag", "4a", 0, 0.0403, 0], ["Ag", "4a", 0.0348, 0.3029, 0.548], ["S", "4a", 0.0312, 0.3655, 0.0825], ["S", "4a", 0.3825, 0.3811, 0.1823], ["S", "4a", 0.4258, 0.0135, 0.1821], ["S", "4a", 0.4682, 0.2767, 0.7259]], "relaxed_in": "r²SCAN", "starting_structure": "a calculated one from the Open Quantum Materials Database"}, "ground_state": {"method": "r²SCAN", "program": "our DFT code", "energy_above_hull_meV_per_atom": 75, "magnetic_order": "none"}, "notes_on_the_results": {"notes": ["The remaining notes are on the crystal's structure and ground state.", "The crystal lies 75 meV per atom above another structure of this formula, one built by analogy in space group Pa-3."]}, "run_times": {"this_property": ["Our DFT code, r²SCAN single point with Bader charges (12 atoms, 180 k-points): 39 s on 4 vCPUs (AMD EPYC)."]}}